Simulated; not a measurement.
{"film": "amorphous Ga–Zn oxide (Ga:Zn = 5:1)", "defect": "an oxygen vacancy", "series": "Oxygen vacancies in amorphous Ga–Zn oxide (Ga:Zn = 5:1), from site to site", "method": "Plane-wave PAW DFT in our DFT code, at the one k-point (¼, ¼, ¼) and at the film's own fixed lattice. r²SCAN found the structures, with the middle of a smooth cutoff at 330 eV in the searches and then at 540 eV. HSE06, DD-PBE0 and HISS are single points at those structures, at 510 eV. DD-PBE0 has 1/ε∞ = 0.309 of exact exchange, by the film's calculated ε∞, and HISS is a double range-separated hybrid. An even number of electrons was relaxed without spin, and then tested for a lower magnetic state in r²SCAN, but in the hybrids only at saddles with a narrow gap. \"HSE06, relaxed\" is no single point, but has each structure converged again in HSE06. At each charge DFT relaxed starting structures about the site, and for a full shell that stayed there a learned potential proposed more. The lowest form at the site was taken, which needn't be the lowest in the cell. Where hops were searched, it then settled, step by step, into any lower minimum that it reaches with its electrons kept, either over less than 0.2 eV or, if that minimum is no hop away, by a way no higher than its lowest hop. Values are for the settled form unless they say otherwise. A vacancy lies at that O site of the perfect film which is left over when all O are matched to those by the least movement, so it can move while trapped electrons stay on some of the same metals. An ionised one often settles at another site, and its main level then includes that move. Annealing, which wasn't done, would let an ionised one find lower sites and the glass close up further about it, and so raise its levels. A formation energy has the Fermi level at the conduction edge, counts O from ½O₂ and H from ½H₂ at rest, and has Kumagai and Oba's correction for a charge's images. A level (q/q′) is the Fermi level at which those charges tie. Levels are counted from the same method's conduction edge in the perfect cell, with its atoms at rest, so a negative one is in the gap and a positive one in the band. That edge is at Γ, from a 2×2×2 mesh. Electrons that spread over more than a quarter of the atoms are the band's, and give no value. Atoms' shares and charges, lengths and harmonic wavenumbers are r²SCAN's. A free energy adds the ideal gas and three modes for each atom that comes or goes, and no other change in the film's vibrations or edges. To see whether the glass itself had relaxed, each full shell's form was undone, with any missing O put back in the best of up to 25 holes. A form one hop away wasn't, and may include such a gain. It's the end of one of the lowest few hops, and others may end lower. In, Ga and Zn count as bonded to O within 2.65, 2.35 and 2.5 Å, and to H within 2.45, 2.2 and 2.25. A bond to O is broken or made if it passes that by 0.15 Å on both sides. Coordinates are in Å from the O, the vacant site, the H or the middle of two H.", "film's_making": "The film is modelled by 8 cubic, periodic and stoichiometric cells of 174 atoms, with no surface and no hydrogen of their own. A learned potential cooled each from a melt, at 10 K/ps from 1,900 to 700 K, at no pressure. r²SCAN relaxed the cells to zero pressure, though a cube keeps a shear stress of about 1 GPa, and aged them: it put a vacancy (neutral, and +2) or a proton at each O, or a hydride beside each metal atom, relaxed, undid that and relaxed again, and kept any form that was over 0.04 eV lower with no O–O or metal–metal bond. A wider search can still find lower ones. A sputtered or ALD film isn't made so, and its structure may differ.", "known_errors": "At 34 sites r²SCAN's search was repeated with twice the effort and another seed. Of their 60 forms, 49 kept their energy within 0.05 eV. Seven came out lower, by up to 0.4 eV (about 30% of r²SCAN's gap), and four higher, by up to 0.75. Forms in five compositions were relaxed again in cells eight times as large, in r²SCAN at the lower cutoff and with no new search. Some bare vacancies then gave their electrons to the band, and fell by 0.4 to 1.5 eV (30% of r²SCAN's gap or more), so the small cell can hold forms that a film wouldn't. They were all three neutral ones whose filled level lay within 0.3 eV of the conduction edge, three of 13 from there to 0.7, and seven of nine at +1 within 0.6, but none of 13 deeper forms. With electrons kept at the defect, 39 levels moved by 0.05 eV (root mean square; 4% of that gap), and 81 formation energies by 0.06, but 20 others, in which more than five atoms move over 0.5 Å, by 0.18 (15%). At the same structures, 16 r²SCAN levels differed in VASP by 0.04 eV, and 40 formation energies by 0.07 (root mean squares; 3 and 5% of the gap). From each method's conduction edge, 29 levels lay on average 0.57 eV higher in r²SCAN than in the RPA with G₀W₀'s edge, and 0.40 higher in HSE06 (19 and 14% of G₀W₀'s gap). DD-PBE0's and HISS's differed from the RPA's by 2 and 5% of it (root mean squares), though their gaps are 17% wider. Where the ionised vacancy barely stays at its site, how far it settles depends on the search. ", "lab_check": "We found no measured thermodynamic level or formation energy of this defect in an amorphous film, so those and their trends with composition are unchecked. In crystalline ZnO, each method makes the vacancy deep, with no stable +1 charge, as is observed. Its filled level's depth there was 32% (1.0 eV) less than its absorption peak's energy in HSE06, which misses our bar of 0.8 eV, and 9 to 11% less in DD-PBE0 and HISS. With no bar set, 53 neutral vacancies' filled levels in amorphous InGaZnO₄ were compared with the mean optical depths of states in two sorts of transistor, which were put down to vacancies only by comparison with DFT. On average HSE06's were 17 and 31% too shallow, DD-PBE0's 36 and 13% too deep, and HISS's within 15%. HSE06's gap of amorphous InGaZnO₄ is 21% under measured ones, and DD-PBE0's and HISS's are 8 to 9% over.", "cell": {"atoms": "Ga60 Zn12 O102", "side_Å": 12.8, "film's_density_g/cm³": 5.2}, "site": "cell 8, site 161 (Ga2Zn), an O that was chosen at random, apart from its cell's others", "that_O_in_the_perfect_film": {"its_metals_(and_how_many_O_each_has)": "Ga at 1.84 Å (4 O), Ga at 1.86 Å (4 O), Zn at 2.03 Å (4 O)", "Bader_charge_e": -1.32, "electron's_potential_energy_over_the_mean_at_O_eV": 0.01, "atoms_within_3.5_Å_xyz": "O 0.00 0.00 0.00; Ga 0.74 1.33 1.04; Ga 1.15 -1.46 0.16; Zn -1.77 -0.39 -0.92; O 0.47 0.65 2.77; O -0.26 2.81 0.65; O 1.02 -2.31 -1.46; O -1.75 -2.32 -0.41; Ga -0.08 -1.18 2.76; O 0.80 -2.36 1.69; O 2.86 -0.93 0.40; O 2.42 1.78 0.44; O -1.24 0.23 -2.78; O -1.79 -1.44 2.19; Ga 0.31 1.15 -3.08; O 1.85 0.18 -2.84"}, "cell's_gap_eV": {"r²SCAN": 2.38, "HSE06": 3.63, "DD-PBE0": 4.95, "HISS": 4.63, "HSE06, relaxed": 3.66}, "calculated_static_permittivity_in_the_correction": 11.0, "charges": [{"charge": "+2", "starting_structures": "27, of which 5 went to another place or bonding", "film's_change": {"furthest_move": "O by 1.40 Å", "move_over_0.5_Å": "7 O, 3 Ga and 1 Zn", "bonds_broken": "5 Ga–O and 1 Zn–O", "bonds_made": "5 Ga–O and 1 Zn–O"}, "atoms_within_3.5_Å_xyz": "Ga 1.65 -1.35 0.27; O 2.09 0.47 0.28; Ga 1.13 1.82 1.23; O 0.95 -1.93 -1.35; Zn -2.28 -0.56 -1.10; O -0.41 2.54 0.46; O 0.79 -2.08 1.65; O 0.43 0.79 2.69; Ga -0.13 -1.01 2.75; O -1.79 -2.29 -0.45; O -1.36 0.25 -2.72; O -1.81 -1.39 2.16; Ga 0.22 1.13 -3.07; O 1.81 0.21 -2.91; Ga -0.47 -3.13 -1.40", "formation_energy_eV": {"r²SCAN": 5.02, "HSE06": 5.36, "DD-PBE0": 6.53, "HISS": 6.48, "HSE06, relaxed": 5.38}, "of_which_the_images'_correction_in_r²SCAN_eV": 0.43, "a_lower_form_one_hop_away": {"hop": "the vacancy moves", "barrier_in_r²SCAN_eV": 0.86, "formation_energy_eV": {"r²SCAN": 3.3, "HSE06": 3.58, "DD-PBE0": 4.69, "HISS": 4.54, "HSE06, relaxed": 3.6}}}, {"charge": "+1", "starting_structures": "6, of which 1 gave electrons to the conduction band", "trapped_electrons": {"of_the_highest_filled_level": "Ga with 3 O has 21% (and gains 0.40 e), Ga with 3 O has 21% (and gains 0.37 e)", "closest_of_those_metals": "Ga–Ga at 2.77 Å, against 2.95 in the perfect film"}, "film's_change": {"furthest_move": "Ga by 0.79 Å", "move_over_0.5_Å": "1 Ga, 1 O and 1 Zn", "bonds_broken": "1 Ga–O", "bonds_made": "1 Zn–O"}, "trapped_electrons'_Kohn–Sham_level_eV": {"r²SCAN": -2.02, "HSE06": -2.84, "DD-PBE0": -4.05, "HISS": -3.63, "HSE06, relaxed": -2.72}, "formation_energy_eV": {"r²SCAN": 5.29, "HSE06": 5.47, "DD-PBE0": 6.12, "HISS": 6.28, "HSE06, relaxed": 5.48}, "of_which_the_images'_correction_in_r²SCAN_eV": 0.12}, {"charge": "0", "starting_structures": "31, of which 4 gave electrons to the conduction band", "trapped_electrons": {"of_the_highest_filled_level": "Ga with 3 O has 21% (and gains 0.65 e), Ga with 3 O has 19% (and gains 0.58 e)", "closest_of_those_metals": "Ga–Ga at 2.40 Å, against 2.95 in the perfect film"}, "film's_change": {"furthest_move": "Ga by 0.79 Å", "move_over_0.5_Å": "1 Ga, 1 O and 1 Zn", "bonds_broken": "1 Ga–O", "bonds_made": "1 Zn–O"}, "atoms_within_3.5_Å_xyz": "Ga 0.74 1.10 0.91; Ga 1.19 -1.17 0.24; Zn -2.32 -0.54 -1.04; O -0.30 2.60 0.53; O 1.00 -2.16 -1.33; O 0.42 0.67 2.77; O -1.79 -2.26 -0.40; O 0.82 -2.29 1.66; Ga -0.07 -1.17 2.78; O -1.42 0.25 -2.71; O 2.46 1.77 0.48; O -1.78 -1.45 2.20; O 3.01 -0.97 0.40; Ga 0.18 1.12 -3.07; O 1.74 0.18 -2.86", "trapped_electrons'_Kohn–Sham_level_eV": {"r²SCAN": -1.78, "HSE06": -2.59, "DD-PBE0": -3.77, "HISS": -3.3, "HSE06, relaxed": -2.58}, "formation_energy_eV": {"r²SCAN": 3.8, "HSE06": 3.62, "DD-PBE0": 3.71, "HISS": 3.98, "HSE06, relaxed": 3.61}}], "level_(+2/0)_from_the_conduction_edge_eV": {"r²SCAN": -0.61, "HSE06": -0.87, "DD-PBE0": -1.41, "HISS": -1.25, "HSE06, relaxed": -0.88}, "that_level_with_the_lower_forms_one_hop_away_eV": {"r²SCAN": 0.25, "HSE06": 0.02, "DD-PBE0": -0.49, "HISS": -0.28, "HSE06, relaxed": 0.0}, "stable_charge_at_the_conduction_edge,_before_any_hop": {"r²SCAN": "0", "HSE06": "0", "DD-PBE0": "0", "HISS": "0", "HSE06, relaxed": "0"}, "those_methods_agree_on_it": true, "levels_with_every_charge_at_the_chosen_site_eV": {"(+2/+1)": {"r²SCAN": 0.28, "HSE06": 0.1, "DD-PBE0": -0.41, "HISS": -0.2, "HSE06, relaxed": 0.1}, "(+1/0)": {"r²SCAN": -1.49, "HSE06": -1.85, "DD-PBE0": -2.41, "HISS": -2.3, "HSE06, relaxed": -1.87}}, "correlation_energy_U_there,_the_second_electron's_level_less_the_first's_eV": {"r²SCAN": -1.77, "HSE06": -1.95, "DD-PBE0": -2.0, "HISS": -2.09, "HSE06, relaxed": -1.96}, "notes": ["At charge +2, the film doesn't go back once the defect is undone, but in r²SCAN stays 1.08 eV over where it began.", "At charge +1, the program warns of unconfirmed_state in HSE06, DD-PBE0, HISS and relaxed HSE06.", "In r²SCAN, HSE06 and relaxed HSE06, the other charge is the stable one after that hop."], "note_on_the_runs": "A run of rough relaxations has up to four, with the time of all and the steps of the longest.", "run_times": ["rough r²SCAN relaxations of a search, in our DFT code, 25 runs (173 to 174 atoms): 65 to 2,536 s each on 4 vCPUs (AMD EPYC, Intel Xeon).", "relaxations with a learned potential, and not DFT, 2 runs (173 atoms): 6 to 7 s each on one shared H100.", "rough r²SCAN relaxations of a search, in our DFT code, 13 runs (173 to 174 atoms): 10 to 39 s each on one H100.", "r²SCAN relaxation and single point, in our DFT code, 5 runs (173 to 174 atoms): 12 to 19 s each on one H100.", "single points in HSE06, DD-PBE0, HISS, with the search for lower states, in our DFT code, 4 runs (173 to 174 atoms): 38 to 233 s each on one H100.", "HSE06 relaxation and single point, in our DFT code, 4 runs (173 to 174 atoms): 20 to 70 s each on one H100.", "the molecule O₂ in each method, in our DFT code (2 atoms): 44 s on one H200.", "r²SCAN force constants by finite differences, in our DFT code (174 atoms): 243 s on 8 vCPUs (AMD EPYC).", "r²SCAN relaxation and single point, in our DFT code (174 atoms): 141 s on 8 vCPUs (AMD EPYC).", "single points in r²SCAN, HSE06, DD-PBE0, HISS, with the search for lower states, in our DFT code (174 atoms): 127 s on one H100.", "single points in HSE06, with the search for lower states, in our DFT code (174 atoms): 49 s on one H100."]}